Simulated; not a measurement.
{"material": "amorphous Ta₅₀Bi₃₄Ti₁₆ oxide", "nominal_atomic_percent": {"Bi": 11.04, "O": 67.53, "Ta": 16.23, "Ti": 5.19}, "how_its_cells_were_made": "The learned potential PET-MAD-S 1.6 cooled 6 melts of about 101 atoms (starting temperature 4100 to 4500 K) at 91 to 99 K/ps, with its pressure corrected to DFT's, to 45% of their starting temperature, and then to 300 K in a few ps. VASP, in r²SCAN+rVV10 without spin, then relaxed each glass's atoms and volume at 0 K. Springs kept the hot anions from pairing. So fast a quench leaves more disorder than a real glass has, and the composition may really crystallise or unmix.", "cells": 6, "density": {"method": "The volume that VASP's r²SCAN+rVV10 gave after the learned potential's quench.", "known_error": "It was 4% from the measured density (root mean square) in 45 oxide glasses and dense films.", "g_per_cm3": 7.75}, "thermal_conductivity": {"method": "Calculated by the harmonic theory of Allen and Feldman, in r²SCAN+rVV10 without spin, by our plane-wave PAW DFT code. That relaxed each cell's atoms again at its volume, to 0.003 eV/Å, and found its force constants by perturbation theory, at 500 eV and Γ. They were interpolated to 4×4×4 wavevectors, with the long-ranged forces of the Born charges. A mode's diffusivity sums its couplings to the others by the heat flux, and we gave that sum's delta function a Gaussian's standard deviation of 1 meV, which is four spacings of the lower half of the modes. The modes have Bose–Einstein statistics, and the structure is frozen at every temperature. Anharmonicity, the long free paths of sound waves, any electrons' heat and a film's interfaces are left out.", "known_error": "It usually reads low, and it failed its check on films. For about 55 bulk oxide glasses at room temperature, it gave a median 0.8 of the measured value, and 0.65 to 1.1 for eight in ten. About a quarter of those were measured as diffusivities, which we multiplied by our own heat capacities. For 19 oxide and nitride films the median was 0.8 too, but that range was 0.5 to 1.6, and it predicted the changes between one laboratory's films no better than assuming none. In–Zn and In–Ga–Zn oxides read 0.45 to 0.75, and no oxide of Hf or Zr could be checked. Other temperatures are nearly unchecked, and the cold values can be much lower still, as Si₃N₄'s was at 100 K.", "numerical_tests": "In tests on three to fourteen oxide cells each, other k-points, a higher cutoff or HSE06 moved the value at 300 K by under 2%. Twice the atoms moved Al₂O₃'s by 2%, and SiO₂'s by −1 ± 8%. VASP's force constants, with our own sum, agreed within 3% in two cells.", "cautions": ["Some of these results are doubtful; see the notes after them."], "at_300_k_w_per_m_k": 0.657, "its_standard_error_over_the_cells": 0.02, "by_cell_at_300_k_w_per_m_k": {"1": 0.698, "2": 0.603, "3": 0.672, "4": 0.7, "5": 0.621, "6": 0.646}, "thermal_diffusivity_at_300_k_mm2_per_s": 0.292, "by_temperature_w_per_m_k": {"100 K": 0.333, "150 K": 0.454, "200 K": 0.544, "250 K": 0.609, "300 K": 0.657, "400 K": 0.717, "500 K": 0.751, "600 K": 0.771}, "notes_on_the_results": {"cautions": ["In cells 1, 2 and 6, some interpolated modes away from Γ are imaginary, and are left out."]}}, "minimum_thermal_conductivity": {"method": "Cahill and Pohl's formula, for comparison, with the speeds of sound from Voigt's averages of VASP's r²SCAN+rVV10 elastic constants. For those a learned potential proposed how the ions follow a strain.", "known_error": "For about 75 oxides and nitrides, the value at 300 K was a median 1.0 times the measured one, and 0.7 to 1.6 for eight in ten. Such cells' Young's moduli average about a fifth under the measured ones, so the speeds are probably a tenth low.", "longitudinal_and_transverse_speeds_km_per_s": [3.63, 1.94], "at_300_k_w_per_m_k": 0.68, "at_high_temperature_w_per_m_k": 0.72}, "thermodynamics": {"method": "Our harmonic sums over the same r²SCAN+rVV10 modes of our DFT code, at constant volume.", "known_error": "They weren't checked against measurements. They leave out anharmonicity, expansion, the glass transition and the configurational entropy.", "heat_capacity_j_per_g_k": {"100 K": 0.134, "150 K": 0.191, "200 K": 0.234, "250 K": 0.266, "300 K": 0.29, "400 K": 0.321, "500 K": 0.339, "600 K": 0.35}, "vibrational_entropy_at_300_k_j_per_k_and_mole_of_atoms": 22.4, "zero_point_energy_mev_per_atom": 65.5}, "vibrations": {"method": "Our sums over the same harmonic r²SCAN+rVV10 modes and Allen–Feldman diffusivities of our DFT code, with the cells pooled. A participation ratio is 1 where all atoms share a mode's energy equally.", "known_error": "They weren't checked against measurements. In four cells of various glasses, VASP's wavenumbers agreed within about 5 cm⁻¹ (root mean square). So small a cell describes the lowest band poorly, and overstates a localised mode's participation ratio.", "columns": ["per cent of the modes", "their mean diffusivity in mm²/s", "per cent of the conductivity at 300 K", "their mean participation ratio at Γ", "per cent of the infrared intensity at Γ, by the Born charges of every cell"], "by_wavenumber_per_cm": {"0 to 50": [4.1, 0.517, 9.4, 0.17, 0.4], "50 to 100": [10.8, 0.327, 15.7, 0.21, 1.6], "100 to 150": [9.4, 0.283, 11.5, 0.32, 3.0], "150 to 200": [8.4, 0.26, 9.2, 0.37, 4.1], "200 to 250": [7.9, 0.277, 8.9, 0.37, 6.9], "250 to 300": [7.5, 0.302, 8.8, 0.38, 9.4], "300 to 350": [7.2, 0.309, 8.1, 0.36, 8.4], "350 to 400": [6.8, 0.28, 6.5, 0.34, 7.9], "400 to 450": [6.3, 0.26, 5.3, 0.3, 7.4], "450 to 500": [5.5, 0.234, 3.8, 0.25, 7.1], "500 to 550": [4.2, 0.243, 2.7, 0.2, 7.3], "550 to 600": [4.2, 0.23, 2.4, 0.2, 9.9], "600 to 650": [4.7, 0.254, 2.6, 0.22, 11.3], "650 to 700": [3.6, 0.272, 2.0, 0.23, 6.0], "700 to 750": [2.1, 0.293, 1.1, 0.21, 3.5], "750 to 800": [1.8, 0.28, 0.8, 0.18, 1.9], "800 to 850": [2.4, 0.193, 0.7, 0.18, 1.6], "850 to 900": [1.8, 0.145, 0.3, 0.11, 1.4], "900 to 950": [1.2, 0.072, 0.1, 0.07, 0.8], "1000 to 1050": [0.1, 0.026, 0.0, 0.03, 0.1]}}, "dielectric_response": {"method": "Perturbation theory in r²SCAN+rVV10 by our DFT code, on a shifted 2×2×2 mesh, with the ions' part from the harmonic modes at Γ. One soft mode can dominate that part in a cell, so these are medians over every cell.", "known_error": "These weren't themselves checked against measurements. In 356 oxide cells both constants were a median 2% above those of a method in VASP, whose static constant erred by about 25% against measured oxides. That one was 1.6 to 1.8 times too high for five of nine films with much La or Zr, and only 0.4 to 0.6 of the four highest measured constants, those of Nb₂O₅, SrTa₂O₆, LaLuO₃ and a bismuth borate.", "electronic_dielectric_constant": 4.9, "static_dielectric_constant": 30.4, "mean_born_charges_e": {"Bi": 4.49, "O": -2.61, "Ta": 6.2, "Ti": 5.04}}, "run_times": ["r²SCAN+rVV10 relaxation, perturbation theory with a field and Allen–Feldman sums in our DFT code, 6 runs (99 to 102 atoms): 635 to 835 s each on 16 vCPUs (AMD EPYC)."]}